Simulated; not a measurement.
{"formula": "Eu2V2O7", "space_group": "C2/m", "property": "plasma frequency and Fermi velocity", "method": {"name": "r²SCAN", "program": "The DFT code and BoltzTraP2 26.3.1", "known_error": "In our tests on 28 metals, its plasma frequencies missed the measured ones by 13% in the median and were mostly too high, most of all in the magnets Fe and FeSn, at 1.7 and 2.6 times the measured."}, "notes": ["BoltzTraP2 interpolated the bands from 953 irreducible k-points. The sums over the Fermi surface are at 300 K, without spin–orbit coupling. The plasma frequency is Drude's, unscreened. All electrons are taken to have one mean free path λ, which isn't calculated. Correlations that make electrons heavier are left out.", "r²SCAN puts europium's filled 4f states too high, so the real crystal may be a semiconductor, with no Fermi surface.", "These are the figures of the magnetic order that is given, and can change much with that order.", "The remaining notes are on the crystal's structure and ground state.", "r²SCAN can make the volume of a compound of divalent Eu 5% too small.", "r²SCAN can choose the wrong magnetic order in a metal."], "caution": "The crystal's structure or ground state is in some doubt; see the notes after the results.", "structure": {"cell": {"a": 7.39, "b": 9.475, "c": 5.018, "beta": 101.68}, "sites": [["Eu", "4g", 0, 0.302, 0], ["V", "4i", 0.223, 0, 0.4146], ["O", "2c", 0, 0, 0.5], ["O", "4i", 0.3814, 0, 0.7152], ["O", "8j", 0.2415, 0.1487, 0.2254]], "relaxed_in": "r²SCAN", "starting_structure": "a calculated one from the Alexandria database"}, "values": {"plasma_frequency_eV": 0.32, "rms_fermi_velocity_1e5_m_per_s": 0.61, "resistivity_times_mean_free_path_1e-16_ohm_m2": 374, "lowest_plasma_frequency_eV": 0.28, "highest_plasma_frequency_eV": 0.36, "resistivity_times_mean_free_path_along_best_axis_1e-16_ohm_m2": 304, "resistivity_times_mean_free_path_along_worst_axis_1e-16_ohm_m2": 488, "spin_polarisation_of_current_percent": 100}, "ground_state": {"method": "r²SCAN", "program": "dft", "energy_above_hull_meV_per_atom": 35, "magnetic_order": "ferromagnetic"}, "notes_on_the_results": {"notes": ["The plasma frequency is 0.36 eV at 18° from [10−1], 0.30 at 5° from [101] and 0.28 along b, with a root mean square of 0.32.", "The resistivity times λ is 304 × 10⁻¹⁶ Ω m² at 17° from [10−1], 375 at 5° from [101] and 488 along b, with a harmonic mean of 374.", "The mean plasma frequency is 0.32 eV for the majority spin and 0.00 eV for the minority spin, which add in squares. In these sums the two spins have 0.16 and 0.00 states per eV and atom. With one relaxation time, the current's spin polarisation is 100%, in favour of the majority spin.", "The remaining notes are on the crystal's structure and ground state.", "The crystal lies 35 meV per atom above another structure of this formula, one built by analogy with a form of Ca₂V₂O₇, in space group P-1.", "r²SCAN puts europium's filled 4f states too high, which often closes a gap, and then makes its magnetic order unreliable. In that functional the crystal's electrons nearly fill whole bands, so the real one may well be a semiconductor."]}, "run_times": {"this_property": ["r²SCAN single point with band energies, 6 runs (11 atoms, 576 k-points, spin-polarised): from 39 s (bands at 125 k-points) to 80 s (bands at 476 k-points) on 16 vCPUs (Intel Xeon), summing to 5.3 min.", "BoltzTraP2, band interpolation and Boltzmann transport, 3 runs (11 atoms, 16 bands): from 5 s (125 irreducible k-points) to 10 s (953 irreducible k-points) on 4 vCPUs (AMD EPYC), summing to 21 s.", "Together these used 86 vCPU-minutes."]}}